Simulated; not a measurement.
{"formula": "MgPd4Ga3", "space_group": "R-3m", "property": "plasma frequency and Fermi velocity", "method": {"name": "r²SCAN", "program": "The DFT code and BoltzTraP2 26.3.1", "known_error": "In our tests on 28 metals, its plasma frequencies missed the measured ones by 13% in the median and were mostly too high, most of all in the magnets Fe and FeSn, at 1.7 and 2.6 times the measured."}, "notes": ["BoltzTraP2 interpolated the bands from 1248 irreducible k-points. The sums over the Fermi surface are at 300 K, without spin–orbit coupling. The plasma frequency is Drude's, unscreened. All electrons are taken to have one mean free path λ, which isn't calculated. Correlations that make electrons heavier are left out."], "caution": "The crystal's structure or ground state is in some doubt; see the notes after the results.", "values": {"plasma_frequency_eV": 6.37, "rms_fermi_velocity_1e5_m_per_s": 8.82, "resistivity_times_mean_free_path_1e-16_ohm_m2": 11.4, "lowest_plasma_frequency_eV": 4.71, "highest_plasma_frequency_eV": 7.05, "resistivity_times_mean_free_path_along_best_axis_1e-16_ohm_m2": 9.56, "resistivity_times_mean_free_path_along_worst_axis_1e-16_ohm_m2": 18.7}, "structure": {"cell": {"a": 4.372, "c": 21.38}, "sites": [["Mg", "3a", 0, 0, 0], ["Pd", "6c", 0, 0, 0.1297], ["Pd", "6c", 0, 0, 0.3816], ["Ga", "3b", 0, 0, 0.5], ["Ga", "6c", 0, 0, 0.2552]], "relaxed_in": "r²SCAN", "starting_structure": "a calculated one from the Alexandria database"}, "ground_state": {"method": "r²SCAN", "program": "dft", "energy_above_hull_meV_per_atom": 31, "magnetic_order": "none"}, "notes_on_the_results": {"notes": ["The plasma frequency is 7.05 eV in the ab plane and 4.71 along c, with a root mean square of 6.37. On their own k-mesh, these sums have 0.29 states per eV and atom at the Fermi level.", "The resistivity times λ is 9.56 × 10⁻¹⁶ Ω m² in the ab plane and 18.7 along c, with a harmonic mean of 11.4.", "The remaining notes are on the crystal's structure and ground state.", "Another structure of this formula, one built by analogy with a form of Pd₄Ga₃Al, in space group R3, lies 18 meV per atom below the crystal."]}, "run_times": {"this_property": ["r²SCAN single point with band energies, 2 runs (8 atoms, 392 k-points): 19 s (bands at 88 k-points) and 25 s (bands at 169 k-points) on 4 vCPUs (AMD EPYC).", "r²SCAN single point with band energies, 5 runs (8 atoms, 392 k-points): from 11 s (bands at 320 k-points) to 17 s (bands at 1,248 k-points) on 16 vCPUs, summing to 67 s.", "BoltzTraP2, band interpolation and Boltzmann transport, 4 runs (8 atoms, 5 bands): from 11 s (512 irreducible k-points) to 23 s (1,248 irreducible k-points) on 4 vCPUs (AMD EPYC), summing to 59 s.", "Together these used 25 vCPU-minutes."]}}